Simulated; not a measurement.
{"formula": "Sc6FeBi2", "space_group": "P-62m", "property": "electric field gradients and quadrupole couplings", "method": {"name": "r²SCAN", "program": "dft", "known_error": "In our tests on 74 crystals, none a known magnet or with a U, 83 quadrupole couplings lay typically 10% from the measured ones, but small ones can be far off, and in four salts with nearly degenerate d orbitals Fe's Mössbauer splittings were mostly 1.6 to 3 times too large."}, "notes": ["The gradients are for atoms at rest. Vzz is the tensor's principal value of largest size. A coupling is the size of eQVzz/h, for the isotope's tabulated quadrupole moment Q (Stone, IAEA, INDC(NDS)-0833, 2021, and for Bi arXiv:2503.19488). A site's number counts its element's sites in the structure's order. The gradients are calculated with harder PAW data than usual, which can change the gradients at elements other than Bi by about a tenth.", "Spin–orbit coupling is left out, which can move the gradients at and beside Bi. In our tests it moved some heavy elements' by next to nothing, and Bi's in Bi₂Se₃ by over half.", "The gradients are those of the magnetic state, whose order, uneven filling of the orbitals or slight distortion can give a site a gradient or an asymmetry that the structure's symmetry forbids. Where it makes a site's atoms differ, the largest is given. An NQR line leaves out the hyperfine field of that order, which would split it.", "The remaining notes are on the crystal's structure and ground state.", "r²SCAN puts the magnetic metals Cr, Fe and Co too low in energy beside many of their compounds, so one that has been made can seem unstable, most of all where that element is among its competing phases.", "r²SCAN can give a metal moments that are too large, or that the real one lacks, and can choose the wrong order."], "caution": "Some of these results are doubtful; see the notes after them.", "structure": {"cell": {"a": 7.759, "c": 3.985}, "sites": [["Sc", "3f", 0.3849, 0, 0], ["Sc", "3g", 0.7674, 0, 0.5], ["Fe", "1a", 0, 0, 0], ["Bi", "2d", "1/3", "2/3", 0.5]], "relaxed_in": "r²SCAN", "starting_structure": "a calculated one, made by putting other elements into a structure from the Materials Project or the Crystallography Open Database and relaxing it with the learned potential PET-OMat"}, "values": {"sites": {"Sc1": {"Vzz_1e21_V_per_m2": -2.5, "asymmetry": 0.3, "isotope": "45Sc", "quadrupole_coupling_size_MHz": 13.3, "highest_NQR_line_MHz": 2.82}, "Sc2": {"Vzz_1e21_V_per_m2": 1.64, "asymmetry": 0.41, "isotope": "45Sc", "quadrupole_coupling_size_MHz": 8.72, "highest_NQR_line_MHz": 1.84}, "Fe": {"Vzz_1e21_V_per_m2": 2.47, "asymmetry": 0.0}, "Bi": {"Vzz_1e21_V_per_m2": 0.11, "asymmetry": 0.0, "Vzz_axis": "along c", "isotope": "209Bi", "quadrupole_coupling_size_MHz": 1.1, "highest_NQR_line_MHz": 0.183}}}, "ground_state": {"method": "r²SCAN", "program": "dft", "energy_above_hull_meV_per_atom": 11, "magnetic_order": "ferromagnetic", "kind_of_order_is_decided_in_this_method": false}, "notes_on_the_results": {"notes": ["By Löwdin's projections, Bi's p orbital along the axis of Vzz holds 1.36 electrons, and the two across it 1.38 each on average. These counts move charge from anions to cations, so they compare only between sites with like neighbours, and to about 0.03 electron. In our tests an imbalance of under 0.2 electron followed the gradient poorly.", "At Sc1, Sc2 and Fe, a coarser mesh of k-points may change the gradient by up to a quarter, or by 0.04 × 10²¹ V/m² where it is small.", "The remaining notes are on the crystal's structure and ground state.", "The magnetic order is undecided, since the lowest states are too close to rank with confidence."]}, "run_times": {"this_property": ["r²SCAN single point with electric field gradients, 2 runs (9 atoms, spin-polarised, 800 eV cutoff): 1.9 min (1,024 k-points) and 3.9 min (2,541 k-points) on 16 vCPUs (AMD EPYC).", "r²SCAN single point (9 atoms, 624 k-points, spin-polarised): 56 s on 16 vCPUs (AMD EPYC).", "Together these used 1.8 vCPU-hours."]}}